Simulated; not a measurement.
{"formula": "SrBi4Fe4TiO15", "space_group": "Cm", "property": "magnetic ordering temperature, exchange couplings and magnons", "method": {"name": "r²SCAN linear response, with a classical Monte Carlo", "program": "The DFT code and UppASD 6.0.2"}, "notes": ["These values belong to the calculated collinear order, which may well not be the real one, and another order would have others.", "The spins are turned slightly, with all the electrons free to relax, and the energy is mapped on E = −Σ J e·e over pairs of unit vectors, so a positive J favours parallel spins.", "The magnons are from linear spin-wave theory without anisotropy.", "The response leaves out the U with which the crystal was relaxed.", "The Curie–Weiss temperature is much rougher than an ordering temperature, and can have the wrong sign where couplings compete.", "A coupling's neighbours are the number of such pairs that an atom of its first site has, on average.", "With the same couplings, quantum spins S would have mean-field and Curie–Weiss temperatures (S + 1)/S times as large as these classical ones.", "An element's sites are numbered as they come in the structure.", "The values leave out spin–orbit coupling.", "The remaining notes are on the crystal's structure and ground state.", "In our tests on oxides, the gap in r²SCAN with a U missed measured ones by 0.5 eV on average, and was about as often too wide as too narrow.", "With spin–orbit coupling a gap in r²SCAN+U is usually too narrow, so it needn't be nearer the real one than the gap without.", "r²SCAN+U can choose the wrong magnetic order, or give one to a crystal that really has none."], "caution": "Some of these results are doubtful; see the notes after them.", "values": {"neel_temperature_K": 126, "mean_field_temperature_K": 533, "curie_weiss_temperature_K": -598, "model_keeps_the_order": true, "magnon_bandwidth_meV": 73, "fastest_magnon_speed_km_per_s": 18, "slowest_magnon_speed_km_per_s": 1.9, "mean_spins_with_what_they_induce_μB": {"Fe1": 4.9, "Fe2": 4.8}, "chief_couplings": [{"pair": "Fe1–Fe2", "distance_Å": 3.78, "neighbours": 1, "spins": "opposed", "J_meV": -45.5}, {"pair": "Fe1–Fe2", "distance_Å": 3.82, "neighbours": 1, "spins": "opposed", "J_meV": -42.0}, {"pair": "Fe1–Fe2", "distance_Å": 6.0, "neighbours": 1, "spins": "opposed", "J_meV": -2.6}, {"pair": "Fe2–Fe2", "distance_Å": 3.79, "neighbours": 2, "spins": "opposed", "J_meV": -42.8}, {"pair": "Fe2–Fe2", "distance_Å": 4.74, "neighbours": 2, "spins": "parallel", "J_meV": -3.7}, {"pair": "Fe2–Fe2", "distance_Å": 5.96, "neighbours": 2, "spins": "opposed", "J_meV": -2.6}, {"pair": "Fe1–Fe1", "distance_Å": 4.74, "neighbours": 2, "spins": "parallel", "J_meV": -5.1}, {"pair": "Fe1–Fe1", "distance_Å": 7.52, "neighbours": 2, "spins": "opposed", "J_meV": -0.41}]}, "structure": {"cell": {"a": 5.363, "b": 26.678, "c": 4.736, "beta": 92.77}, "sites": [["Sr", "2a", 0.0071, 0, -0.0858], ["Bi", "4b", 0.0333, 0.3996, 0.8565], ["Bi", "4b", 0.0328, 0.2009, 0.8597], ["Fe", "4b", -0.0173, 0.0988, 0.4375], ["Fe", "4b", 0.4782, 0.1998, 0.4329], ["Ti", "2a", 0.4802, 0, 0.441], ["O", "2a", 0.4925, 0, 0.0679], ["O", "4b", 0.2194, 0.152, 0.5638], ["O", "4b", 0.2226, 0.3514, 0.5663], ["O", "4b", 0.2288, 0.2502, 0.569], ["O", "4b", 0.2284, 0.4501, 0.5747], ["O", "4b", 0.2425, 0.05, 0.5405], ["O", "4b", 0.4342, 0.4023, 0.0481], ["O", "4b", 0.4435, 0.2011, 0.0427]], "relaxed_in": "r²SCAN+U (U = 2.5 eV on Fe and 1.4 eV on Ti)", "starting_structure": "a calculated one from the Materials Project"}, "ground_state": {"method": "r²SCAN+U", "program": "dft", "energy_above_hull_meV_per_atom": 23, "magnetic_order": "antiferromagnetic"}, "notes_on_the_results": {"notes": ["In this calculation it is an insulator. The moments on O5 (0.11 μB), O6 (0.14 μB), O7 (0.28 μB) and O8 (0.27 μB) count as induced, and not as spins. Induced moments are by Hirshfeld's partitioning.", "All of one atom's couplings add up to: Fe1 +80.6, Fe2 +173 meV. In such a sum each counts as positive where it favours this order. The model fades them out between 7 and 14 Å, and each sum is of the faded ones, though the chief couplings are given whole. In the model, parallel spins lie 141 meV per spin above this order, with the structure held.", "In the model this order is stable against every small turn, so no spiral, canting or other order lies lower.", "In one direction its order has next to no stiffness, since its layers or chains are hardly coupled or since couplings cancel, and a lone layer or chain of such spins never quite orders. So the Monte Carlo's figure is only an estimate: the temperature at which the order spreads across the finite sample that was simulated, or across one of its layers. Whether and where the real crystal orders would depend on its anisotropy and on quantum fluctuations, which are left out.", "The response is on a k-mesh of 60 points, with a smearing of 0.05 eV.", "For Cr, Mn, Fe and Ni, r²SCAN's couplings are usually too strong (judging by Alaei et al., arXiv:2504.15764). Classical spins order too low, which partly hides that in the temperature.", "The remaining notes are on the crystal's structure and ground state.", "The crystal's relaxation moved far from the starting structure."]}, "run_times": {"this_property": ["r²SCAN single point (25 atoms, 40 k-points, spin-polarised, light settings): 13 s on 16 vCPUs (AMD EPYC).", "r²SCAN single point with exchange couplings (25 atoms, 60 k-points, spin-polarised): 3.2 min on 16 vCPUs (Intel Xeon).", "UppASD, classical Heisenberg Monte Carlo temperature scan with the model's ground state and spin waves (4 spins and 256 couplings per cell, supercells of some thousands of spins): 99 s on 2 vCPUs (AMD EPYC).", "Together these used 59 vCPU-minutes."]}}